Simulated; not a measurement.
{"formula": "K3ScU2O9", "space_group": "P-3m1", "property": "effective masses", "method": {"name": "r²SCAN without spin–orbit coupling or phonons, as the bare bands' conductivity masses, averaged over each edge's carriers at 300 K", "program": "The DFT code and BoltzTraP2 26.3.1"}, "notes": ["A carrier's mass is the harmonic mean over directions.", "The distance to the next band is the least at one k-point, among the states within 0.1 eV of the edge.", "A density-of-states mass gives the effective density of states at 300 K, and can lie under the conductivity mass where a band isn't parabolic.", "Values are capped at 50 mₑ. A heavier mass is only rough, and the interpolation's noise can make it far too light.", "In reality an actinide's 5f bands are much changed by spin–orbit coupling and by correlation, which are left out, so the figures for any edge that is made of them are only a rough guide.", "The remaining notes are on the crystal's structure and ground state.", "Where empty 5f levels set the gap, that in r²SCAN can be far narrower than a hybrid functional's, and we haven't tested it against measurement.", "With spin–orbit coupling a gap in r²SCAN is usually too narrow, so it needn't be nearer the real one than the gap without."], "caution": "Some of these results are doubtful; see the notes after them.", "structure": {"cell": {"a": 5.933, "c": 7.28}, "sites": [["K", "1a", 0, 0, 0], ["K", "2d", "1/3", "2/3", 0.3393], ["Sc", "1b", 0, 0, 0.5], ["U", "2d", "1/3", "2/3", 0.8234], ["O", "3e", 0.5, 0, 0], ["O", "6i", 0.169, 0.831, 0.6685]], "relaxed_in": "r²SCAN", "starting_structure": "a calculated one from the Alexandria database"}, "values": {"electron_mass_mₑ": "over 50", "electron_masses_by_direction_mₑ": {"in the ab plane": "over 50", "along c": "over 50"}, "electron_density_of_states_mass_mₑ": 24, "effective_density_of_conduction_states_at_300_K_per_cm3": 2.9e+21, "conduction_bottom_at": "A", "distance_to_the_next_conduction_band_eV": 0.0, "hole_mass_mₑ": 1.8, "hole_masses_by_direction_mₑ": {"in the ab plane": 2.2, "along c": 1.4}, "hole_density_of_states_mass_mₑ": 2.8, "effective_density_of_valence_states_at_300_K_per_cm3": 1.2e+20, "valence_top_at": "K", "distance_to_the_next_valence_band_eV": 0.14}, "ground_state": {"method": "r²SCAN", "program": "dft", "energy_above_hull_meV_per_atom": 6, "magnetic_order": "none"}, "notes_on_the_results": {"notes": ["Electrons, whose edge lies at A: 78 mₑ in the ab plane and 110 along c, with a harmonic mean of 85. Their density-of-states mass, with all bands and valleys, is 23.9 mₑ. At the edge's own wavevector, the next band lies 0.08 eV higher. Among the states within 0.1 eV of the edge, that vertical distance falls to zero."], "on_the_method": {"known_error": "We have no test on bands as narrow as its electrons', whose masses depend strongly on the functional, and whose real carriers often hop as small polarons."}}, "run_times": {"this_property": ["r²SCAN single point with band energies (15 atoms, 4×4×4 k-mesh, bands at 38 k-points): 14 s on 4 vCPUs (Intel Xeon).", "r²SCAN single point with band energies, 4 runs (15 atoms, 4×4×4 k-mesh): from 9 s (bands at 233 k-points) to 18 s (bands at 320 k-points) on 16 vCPUs (Intel Xeon), summing to 49 s.", "BoltzTraP2, band interpolation and Boltzmann transport (15 atoms, 7 bands, 490 irreducible k-points): 8 s on 4 vCPUs (Intel Xeon).", "Together these used 15 vCPU-minutes."]}}